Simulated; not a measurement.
{"formula": "BaP3", "space_group": "C2/m", "property": "electronic permittivity and Born charges", "method": {"name": "HSE06 perturbation theory, with the ions held, on the structure from r²SCAN+rVV10", "program": "dft", "known_error": "In our tests of HSE06 on 19 crystals without moments, the electronic permittivity was typically 2% from the measured one, and at worst 35% too low."}, "notes": ["The indices and the reflectance, at normal incidence, hold well below the gap and above the vibrations, and the polarisability is by Clausius and Mossotti's relation. A single permittivity is a mean over directions, and the single index and the reflectance follow from the mean electronic permittivity. The principal indices are listed lowest first, and the birefringence is their spread.", "Tensors have x along a and y in the plane of a and b, and a Born tensor is that of the atom at its site's listed position, with a row for each direction of the field. An element's sites are numbered in the structure's order.", "The structure's stability wasn't tested in HSE06."], "caution": "Some of these results are doubtful; see the notes after them.", "structure": {"cell": {"a": 11.673, "b": 7.665, "c": 4.765, "beta": 112.65}, "sites": [["Ba", "4i", 0.173, 0, 0.314], ["P", "4i", 0.408, 0, 0.0197], ["P", "8j", 0.0839, 0.2668, 0.7095]], "relaxed_in": "r²SCAN+rVV10", "starting_structure": "a calculated one from the Materials Project"}, "values": {"electronic_permittivity": 8.25, "refractive_index": 2.87, "principal_refractive_indices": [2.716, 2.897, 2.998], "birefringence": 0.282, "reflectance_below_the_gap": 0.234, "electronic_polarisability_Å3_per_formula_unit": 16.6, "electronic_permittivity_tensor": [[7.63, 0, -0.59], [0, 8.39, 0], [-0.59, 0, 8.73]], "born_charges_e": [{"site": "Ba", "mean": 2.91, "tensor": [[3.0, 0, -0.22], [0, 3.04, 0], [-0.31, 0, 2.69]]}, {"site": "P1", "mean": -0.03, "tensor": [[-0.36, 0, -0.47], [0, 0.53, 0], [-0.5, 0, -0.25]]}, {"site": "P2", "mean": -1.44, "tensor": [[-1.32, -0.15, 0.34], [-0.13, -1.79, -0.24], [0.41, 0.03, -1.22]]}]}, "ground_state": {"method": "r²SCAN+rVV10", "program": "dft", "energy_above_hull_meV_per_atom": 0, "magnetic_order": "none"}, "notes_on_the_results": {"notes": ["Where the gap without exact exchange is narrow or closed, as it is here, HSE06's electronic permittivity can be far off.", "The remaining notes are on the crystal's structure and ground state.", "At its size, the gap in r²SCAN+rVV10 is typically 20 to 40% too narrow, by our tests, and can be under half the real one."]}, "run_times": {"this_property": ["HSE06 single point (8 atoms, 45 k-points): 46 s on 16 vCPUs (Intel Xeon).", "HSE06 DFPT permittivity and Born charges with their ground state (8 atoms, 45 k-points, 288-point k-mesh for the field's response in a reduced basis, 12-point k-mesh for the exact exchange in that response): 8.7 min on 16 vCPUs (AMD EPYC).", "Together these used 2.5 vCPU-hours."]}}